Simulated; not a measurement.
{"formula": "CaAg2Ga2", "space_group": "I4/mmm", "property": "electric field gradients and quadrupole couplings", "method": {"name": "r²SCAN", "program": "dft", "known_error": "In our tests on 74 crystals, 83 quadrupole couplings of various elements lay typically 10% from the measured ones, and within 25% four times in five, though small ones can be far off."}, "caution": "Some of these results are doubtful; see the notes after them.", "structure": {"cell": {"a": 4.388, "c": 10.631}, "sites": [["Ca", "2a", 0, 0, 0], ["Ag", "4d", 0, 0.5, 0.25], ["Ga", "4e", 0, 0, 0.3839]], "relaxed_in": "r²SCAN", "starting_structure": "a calculated one from the Open Quantum Materials Database"}, "values": {"sites": null}, "ground_state": {"method": "r²SCAN", "program": "dft", "energy_above_hull_meV_per_atom": 49, "magnetic_order": "none"}, "notes_on_the_results": {"notes": ["The gradients are for atoms at rest. Vzz is the tensor's principal value of largest size, in 10²¹ V/m², and η its asymmetry. C_Q is the size of eQVzz/h, for ⁶⁹Ga, which has spin 3/2 and Q = +171 mb (Stone, IAEA, INDC(NDS)-0833, 2021). None is given as a value, since a gradient at Ga didn't settle.", "The gradient at Ga didn't settle, since its Vzz of about −0.01 changes by 0.04 on a coarser mesh of k-points.", "Vzz at other sites: Ca +0.41, Ag +1.19.", "At another element's site that isn't called unsure, a coarser mesh of k-points may change the gradient by up to a quarter, or by 0.04 × 10²¹ V/m² where it is small."]}, "run_times": {"this_property": ["r²SCAN single point with electric field gradients, 2 runs (5 atoms): 14 s (1,944 k-points) and 28 s (4,000 k-points) on 4 vCPUs (AMD EPYC)."]}}